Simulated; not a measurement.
{"material": "amorphous SiO₂/largely crystalline HfO₂ with an oxide layer of 75% Ta and 25% Dy", "family": "dipole layers between amorphous silica and largely crystalline hafnia", "design": {"dopant": "Dy", "codopant": "Ta", "share": 75}, "added_cations_1e14_per_cm2": {"Dy": 1.81, "Ta": 5.44}, "method": "Learned potentials made this structure. NEP89 quenched the two films, and PET-MAD relaxed them, and then, with every mass set to 25 u, melted the middle of the stack at 5000 K, held it at 3200 K for 4.5 ps, cooled it to 1400 K in 9 ps and then to 100 K, and relaxed it. r²SCAN in our DFT code at 500 eV (PAW, Γ point, dipole correction) then relaxed it for up to 12 steps, towards 0.12 eV/Å. Atoms tagged 0 stayed where the potentials put them, and those tagged 2 moved as one body. The undoped stacks' and crystalline oxides' values were calculated beforehand in our DFT code, with the same PAW files. A threshold shift is the vacuum step of a blank, which is the same stack with a layer of HfO₂, less this stack's. The learned potential is poor for open 4f shells, so it melted Y in place of Dy, and only the DFT relaxation tells the two apart. There Dy is trivalent, with its 4f electrons held in the core, so their levels are left out of the gap.", "check_against_measurements": "This method missed its check: for six elements, differences between mean shifts were 0.32 V off, where 0.25 was allowed and predicting no change gives 0.44. That supports a large change's direction, and not its size. The other quantities are unchecked. Measured with Dy alone, in other stacks: about −0.25 V from a 1 nm cap, of which an unknown share reached the interface (Van Elshocht et al., Journal of Vacuum Science and Technology B 27, 209, 2009).", "limits": "There is no silicon channel, gate metal or fixed charge, and the layer was put at the interface by hand. The potentials have no explicit long-range electrostatics. PET-MAD's energies favour large dipoles more than r²SCAN's do, so it probably exaggerates differences between layers. The slab's free faces can set its gap. The melt's height is fixed by an assumed volume for each oxide, which the added thickness mostly repeats.", "note": "This is one small glass. Its step scatters from glass to glass by 0.6 to 1.2 V, depending on the layer, so only the mean of many is a prediction. A state's shares are as our DFT code divides it among the atoms, and another division would give other shares.", "caution": "Some of these results are doubtful; see the notes after them.", "zero_of_the_shifts": "The blank only adds HfO₂ to HfO₂, which should shift nothing, yet its vacuum step lies 0.26 ± 0.05 V from that of the stack with no layer, for an unknown cause. So the zero of these shifts is unsure by about that much, and those from the blank were mostly more negative than the measured ones. This layer's mean shift is negative from the blank and positive from the stack with no layer, so the calculation doesn't show which way it moves a threshold.", "threshold_shift_of_all_cells_V": {"mean": -0.129, "standard_error": 0.079, "cells": 127, "mean_from_the_stack_with_no_layer": 0.136}, "r2SCAN": {"vacuum_step_hafnia_less_silica_eV": -1.095, "slab_gap_eV": 3.528, "highest_filled_state_shares": {"O": 0.95, "Si": 0.01, "Hf": 0.01, "Dy": 0.01, "Ta": 0.01}, "lowest_empty_state_shares": {"O": 0.37, "Si": 0.0, "Hf": 0.07, "Dy": 0.01, "Ta": 0.56}, "threshold_shift_V": -0.759, "largest_force_left_eV_per_angstrom": 0.104, "dopants": {"Dy": {"effective_coordination_number": 4.64, "oxygen_bond_angstrom": 2.243, "share_of_its_oxygens_on_Si": 0.18, "share_of_its_oxygens_on_Hf": 0.36}, "Ta": {"effective_coordination_number": 4.94, "oxygen_bond_angstrom": 1.94, "share_of_its_oxygens_on_Si": 0.11, "share_of_its_oxygens_on_Hf": 0.75}}, "Si_O_Si_bridges": 45, "oxygens_on_one_Si": 6, "O_O_bonds": 0}, "structure_from_the_learned_potentials": {"cell_angstrom": [10.5, 10.5, 30.0], "elements": "O O O O O O O O O O Si O O Si O Si O Si Si Si O O Si O Si Si O O O O O O O O O Si Si Si Si O O O O Si Si Si Si O O O O O O Si O Si Si Si O Si Si O O O Si O O O O O O O Hf O O Hf O O O Hf Hf O Hf O Hf Hf Hf Hf O Hf O O Hf O O O Hf Hf Hf O O O O O O O O O O O O Hf Hf O Hf Hf O O O Hf O O Hf O O O O O Hf O O O O O O Hf O O Hf O O O O Hf O O Dy O O Ta Ta O O O O O O Ta Ta O Dy O Ta O O O O O O Ta", "tags": "00000010100110011001011100111000000101111111001101010010101110101011111111121122221111221121212211222221111222121122121111112121212212212211222211111111111111111111111111", "positions_angstrom": [[5.554, 1.892, 6.397], [6.562, 4.452, 5.889], [10.26, 9.547, 7.835], [0.335, 1.472, 8.953], [4.855, 10.169, 7.762], [3.696, 0.195, 5.421], [9.539, 4.686, 11.74], [0.95, 10.071, 5.508], [1.47, 9.329, 13.103], [6.982, 8.707, 7.863], [5.445, 3.518, 6.691], [2.028, 5.31, 12.689], [1.246, 0.971, 17.692], [2.313, 3.588, 6.325], [0.058, 5.784, 8.1], [3.562, 7.091, 9.796], [4.912, 5.297, 15.788], [0.138, 5.9, 6.486], [1.889, 1.726, 8.557], [4.317, 7.901, 12.553], [4.656, 7.613, 8.667], [2.089, 7.065, 9.112], [0.987, 9.793, 14.634], [7.931, 3.747, 9.854], [2.177, 0.62, 5.881], [10.296, 10.442, 9.163], [5.475, 6.689, 12.524], [1.974, 1.035, 11.928], [8.634, 2.237, 11.818], [8.821, 9.131, 5.804], [3.919, 3.954, 6.234], [5.776, 3.847, 8.281], [0.394, 7.495, 6.136], [2.238, 0.575, 7.49], [6.264, 9.827, 5.621], [5.691, 10.294, 11.553], [7.304, 8.705, 6.249], [3.252, 1.727, 11.242], [0.82, 6.106, 9.48], [10.086, 6.615, 13.368], [8.846, 0.203, 9.885], [6.331, 5.788, 10.158], [3.549, 8.041, 11.121], [2.602, 4.721, 11.268], [7.601, 5.665, 6.331], [6.919, 4.729, 9.085], [8.631, 0.66, 11.448], [5.173, 9.277, 12.686], [7.612, 5.646, 7.954], [3.732, 5.614, 10.493], [9.173, 5.46, 5.885], [9.885, 0.095, 12.276], [2.057, 3.175, 7.872], [10.387, 9.056, 6.292], [0.805, 9.788, 10.316], [5.102, 0.3, 6.277], [6.652, 5.958, 11.734], [5.566, 8.991, 8.627], [1.362, 4.746, 10.207], [0.94, 10.281, 11.893], [8.275, 3.725, 11.445], [7.103, 7.134, 5.794], [10.217, 4.326, 18.836], [1.957, 2.213, 5.459], [9.534, 6.307, 11.86], [1.336, 4.87, 5.975], [5.77, 9.551, 10.117], [8.008, 6.872, 11.874], [3.256, 3.298, 11.62], [10.366, 6.861, 10.585], [3.028, 1.598, 9.66], [7.197, 0.166, 11.961], [3.425, 0.625, 20.416], [8.519, 6.996, 20.94], [1.408, 3.637, 17.237], [1.366, 7.251, 23.047], [4.702, 1.082, 11.566], [8.307, 9.735, 20.695], [8.365, 5.885, 24.522], [10.116, 4.586, 24.151], [4.868, 2.002, 23.05], [4.868, 5.882, 24.519], [8.503, 8.281, 19.227], [4.511, 7.067, 20.676], [10.1, 5.643, 20.507], [8.835, 7.611, 15.351], [6.614, 9.834, 24.149], [6.618, 4.589, 24.15], [1.371, 6.652, 20.88], [6.527, 0.529, 20.362], [6.614, 8.362, 22.757], [5.018, 9.7, 20.919], [1.365, 2.0, 23.051], [1.418, 7.641, 17.682], [1.364, 8.691, 24.572], [8.364, 0.632, 24.526], [4.93, 1.842, 17.685], [9.888, 0.469, 20.469], [10.114, 9.836, 24.15], [3.117, 3.111, 22.765], [10.116, 3.112, 22.763], [8.363, 8.691, 24.569], [4.869, 3.442, 24.576], [3.644, 2.639, 16.227], [8.764, 0.698, 16.378], [4.95, 1.788, 21.001], [5.171, 3.912, 17.728], [4.862, 0.632, 24.521], [10.116, 8.361, 22.76], [3.116, 8.363, 22.759], [7.302, 5.082, 18.539], [8.365, 7.25, 23.044], [3.153, 5.457, 20.451], [8.298, 1.784, 20.874], [4.865, 7.25, 23.045], [3.117, 4.586, 24.152], [1.359, 1.299, 20.681], [1.366, 5.881, 24.52], [2.761, 9.444, 19.232], [6.547, 5.721, 20.443], [6.612, 7.43, 19.31], [4.797, 0.242, 18.838], [0.74, 5.826, 17.564], [10.115, 8.96, 14.866], [8.366, 3.443, 24.576], [3.156, 2.232, 18.983], [10.113, 5.833, 22.564], [8.608, 8.384, 17.143], [8.366, 1.999, 23.051], [10.215, 6.098, 15.861], [1.365, 3.44, 24.579], [3.108, 0.584, 22.565], [1.595, 4.001, 20.43], [3.116, 5.835, 22.565], [10.111, 0.584, 22.566], [4.881, 8.537, 19.196], [4.865, 8.69, 24.573], [6.613, 0.584, 22.565], [8.311, 3.215, 19.153], [7.292, 6.197, 15.719], [1.363, 0.631, 24.524], [6.617, 5.834, 22.562], [6.618, 3.113, 22.762], [3.114, 9.837, 24.15], [6.687, 2.064, 18.857], [4.75, 8.185, 17.278], [10.451, 2.086, 16.022], [9.916, 1.921, 18.991], [0.756, 0.874, 14.612], [6.741, 4.742, 16.792], [7.367, 10.097, 16.626], [2.217, 5.524, 15.67], [9.847, 6.731, 18.82], [7.109, 8.848, 15.145], [8.271, 4.446, 20.716], [10.349, 9.537, 19.055], [8.011, 3.432, 16.683], [1.269, 2.735, 18.994], [0.92, 5.398, 14.258], [7.093, 9.834, 18.551], [5.207, 7.502, 15.377], [1.906, 9.488, 15.959], [1.461, 9.513, 17.862], [5.904, 0.74, 16.343], [3.608, 7.647, 13.937], [7.028, 4.444, 12.256], [4.949, 4.582, 20.449], [2.857, 5.404, 18.357], [0.276, 3.765, 14.454], [3.479, 4.398, 16.735]]}, "structure_after_r2SCAN": {"cell_angstrom": [10.5, 10.5, 30.0], "elements": "O O O O O O O O O O Si O O Si O Si O Si Si Si O O Si O Si Si O O O O O O O O O Si Si Si Si O O O O Si Si Si Si O O O O O O Si O Si Si Si O Si Si O O O Si O O O O O O O Hf O O Hf O O O Hf Hf O Hf O Hf Hf Hf Hf O Hf O O Hf O O O Hf Hf Hf O O O O O O O O O O O O Hf Hf O Hf Hf O O O Hf O O Hf O O O O O Hf O O O O O O Hf O O Hf O O O O Hf O O Dy O O Ta Ta O O O O O O Ta Ta O Dy O Ta O O O O O O Ta", "tags": "00000010100110011001011100111000000101111111001101010010101110101011111111121122221111221121212211222221111222121122121111112121212212212211222211111111111111111111111111", "positions_angstrom": [[5.554, 1.892, 6.397], [6.562, 4.452, 5.889], [10.26, 9.547, 7.835], [0.335, 1.472, 8.953], [4.855, 10.169, 7.762], [3.696, 0.195, 5.421], [9.586, 4.577, 11.699], [0.95, 10.071, 5.508], [1.653, 9.277, 12.972], [6.982, 8.707, 7.863], [5.445, 3.518, 6.691], [2.174, 5.323, 12.564], [1.683, 0.809, 17.566], [2.313, 3.588, 6.325], [0.058, 5.784, 8.1], [3.59, 7.042, 9.776], [5.303, 5.137, 15.633], [0.138, 5.9, 6.486], [1.889, 1.726, 8.557], [4.348, 7.81, 12.573], [4.656, 7.613, 8.667], [2.108, 7.042, 9.117], [1.327, 9.679, 14.566], [7.927, 3.71, 9.822], [2.177, 0.62, 5.881], [10.296, 10.442, 9.163], [5.558, 6.628, 12.553], [1.946, 1.066, 11.887], [8.651, 2.158, 11.781], [8.821, 9.131, 5.804], [3.919, 3.954, 6.234], [5.776, 3.847, 8.281], [0.394, 7.495, 6.136], [2.238, 0.575, 7.49], [6.264, 9.827, 5.621], [5.705, 10.227, 11.575], [7.304, 8.705, 6.249], [3.272, 1.683, 11.223], [0.858, 6.06, 9.468], [10.23, 6.455, 13.352], [8.851, 0.152, 9.897], [6.393, 5.796, 10.177], [3.59, 7.921, 11.144], [2.691, 4.665, 11.168], [7.601, 5.665, 6.331], [6.919, 4.729, 9.085], [8.653, 0.573, 11.468], [5.203, 9.19, 12.699], [7.612, 5.646, 7.954], [3.811, 5.531, 10.358], [9.173, 5.46, 5.885], [9.918, 0.002, 12.291], [2.057, 3.175, 7.872], [10.387, 9.056, 6.292], [0.826, 9.782, 10.287], [5.102, 0.3, 6.277], [6.727, 5.898, 11.752], [5.566, 8.991, 8.627], [1.419, 4.682, 10.145], [0.981, 10.256, 11.863], [8.303, 3.645, 11.403], [7.103, 7.134, 5.794], [10.639, 4.164, 18.71], [1.957, 2.213, 5.459], [9.617, 6.188, 11.867], [1.336, 4.87, 5.975], [5.782, 9.516, 10.124], [8.099, 6.774, 11.945], [3.34, 3.256, 11.572], [10.408, 6.782, 10.591], [3.044, 1.567, 9.64], [7.214, 0.094, 11.986], [3.864, 0.449, 20.261], [8.969, 6.837, 20.79], [1.842, 3.468, 17.127], [1.815, 7.084, 22.888], [4.69, 0.993, 11.577], [8.752, 9.593, 20.519], [8.815, 5.719, 24.364], [10.566, 4.42, 23.992], [5.318, 1.835, 22.891], [5.318, 5.716, 24.36], [8.935, 8.102, 19.087], [4.967, 6.905, 20.506], [10.54, 5.481, 20.362], [9.181, 7.426, 15.195], [7.064, 9.668, 23.99], [7.068, 4.423, 23.991], [1.813, 6.496, 20.722], [6.962, 0.384, 20.213], [7.064, 8.196, 22.598], [5.47, 9.535, 20.75], [1.814, 1.834, 22.892], [1.906, 7.483, 17.474], [1.814, 8.524, 24.413], [8.813, 0.466, 24.367], [5.353, 1.667, 17.518], [10.327, 0.314, 20.293], [10.563, 9.67, 23.991], [3.566, 2.945, 22.606], [10.566, 2.946, 22.604], [8.812, 8.525, 24.41], [5.319, 3.276, 24.417], [4.056, 2.456, 16.07], [9.116, 0.447, 16.343], [5.386, 1.622, 20.841], [5.594, 3.732, 17.555], [5.312, 0.466, 24.363], [10.566, 8.195, 22.601], [3.565, 8.197, 22.601], [7.722, 4.894, 18.365], [8.815, 7.084, 22.885], [3.605, 5.317, 20.295], [8.757, 1.638, 20.711], [5.314, 7.084, 22.886], [3.566, 4.42, 23.993], [1.788, 1.143, 20.532], [1.816, 5.715, 24.361], [3.199, 9.28, 19.075], [6.974, 5.538, 20.29], [7.066, 7.221, 19.156], [5.21, 0.095, 18.683], [1.191, 5.686, 17.448], [10.531, 8.767, 14.888], [8.816, 3.277, 24.417], [3.59, 2.069, 18.833], [10.563, 5.667, 22.405], [8.899, 8.149, 17.023], [8.816, 1.833, 22.892], [10.581, 5.945, 15.802], [1.815, 3.273, 24.42], [3.558, 0.418, 22.406], [2.04, 3.848, 20.289], [3.565, 5.669, 22.406], [10.561, 0.417, 22.407], [5.4, 8.398, 19.012], [5.315, 8.524, 24.414], [7.062, 0.418, 22.406], [8.742, 3.049, 19.014], [7.668, 5.99, 15.508], [1.812, 0.465, 24.365], [7.067, 5.668, 22.403], [7.068, 2.946, 22.603], [3.564, 9.671, 23.991], [7.132, 1.883, 18.688], [5.281, 8.082, 17.08], [10.732, 1.953, 16.0], [10.342, 1.757, 18.796], [1.008, 0.743, 14.565], [7.159, 4.55, 16.622], [7.703, 9.853, 16.508], [2.579, 5.302, 15.522], [10.32, 6.594, 18.688], [7.493, 8.661, 14.962], [8.693, 4.291, 20.566], [10.783, 9.37, 18.879], [8.446, 3.246, 16.496], [1.712, 2.574, 18.871], [1.181, 5.257, 14.212], [7.404, 9.598, 18.45], [5.561, 7.319, 15.17], [2.357, 9.406, 15.806], [1.901, 9.363, 17.708], [6.287, 0.544, 16.185], [3.719, 7.521, 13.983], [7.07, 4.366, 12.229], [5.381, 4.407, 20.298], [3.311, 5.238, 18.205], [0.578, 3.61, 14.374], [3.881, 4.211, 16.577]]}, "notes_on_the_results": {"known_limit": "Where our DFT code holds a lanthanide's 4f shell in the core, it uses pslibrary's PAW files with an added f projector. That projector was set by agreement with VASP, so a repeat in VASP isn't wholly independent. "}, "run_times": ["melt and quench of 2 cells with the learned potential PET-MAD, 64 runs (170 atoms): 2,599 to 6,915 s each on 4 vCPUs (AMD EPYC, Intel Xeon).", "r²SCAN relaxation in our DFT code, 128 runs (170 atoms): 125 to 1,267 s each on 16 vCPUs (AMD EPYC, Intel Xeon).", "HSE06 single point in our DFT code, 4 runs (170 atoms): 543 to 1,200 s each on 16 vCPUs (AMD EPYC, Intel Xeon)."]}